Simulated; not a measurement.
{"formula": "Y4C7", "space_group": "P2_1/c", "property": "point defect", "of": {"defect": "Y vacancy", "site": ["Y", "4e", 0.0542, 0.1632, 0.1605]}, "method": {"name": "HSE06 supercell at one k-point, with the atoms relaxed from where r²SCAN left them after a search in PBEsol, and corrected for its size", "program": "VASP 6.6.1, with our DFT code for the band gap and the permittivities, and pydefect 0.10.1 for the correction", "known_error": "This sort of defect wasn't checked systematically, but donors' levels deeper than 0.1 eV were 0.3 eV from measured ones on average, and anion vacancies' 0.5 eV; those tests had no relaxation in the hybrid and no host whose gap r²SCAN closes."}, "notes": ["An element's sites are numbered in the order in which the structure lists them."], "caution": "Some of these results are doubtful; see the notes after them.", "structure": {"cell": {"a": 3.712, "b": 13.71, "c": 6.471, "beta": 104.61}, "sites": [["Y", "4e", 0.0542, 0.1632, 0.1605], ["Y", "4e", 0.3675, 0.0553, 0.7397], ["C", "2a", 0, 0, 0], ["C", "4e", 0.2667, 0.6049, 0.0495], ["C", "4e", 0.3805, 0.6964, 0.0472], ["C", "4e", 0.4674, 0.2162, 0.9237]], "relaxed_in": "r²SCAN", "starting_structure": "a calculated one from the Materials Project"}, "values": {"host_band_gap_eV": 0.32, "stable_charges": null, "transition_levels": [{"charges": "0/-1", "above_valence_band_eV": null, "below_conduction_band_eV": null}, {"charges": "-1/-2", "above_valence_band_eV": null, "below_conduction_band_eV": null}]}, "ground_state": {"method": "r²SCAN", "program": "our DFT code", "energy_above_hull_meV_per_atom": 0, "magnetic_order": "none"}, "notes_on_the_results": {"notes": ["Charges from +3 to −3 were calculated, in a supercell of 110 atoms whose images lie 11.0 Å apart. There, at one mean-value k-point, away from Γ, VASP relaxed 26 defect structures with PBEsol, and then, with r²SCAN, the best at each charge that the defect held. A relaxation stops, often at its first step in the second functional, once it is predicted to gain under 4 meV more in the first or 8 meV in the second, and that gain is counted. One that runs out of steps may have up to 50 meV left. The size correction (after Kumagai and Oba) uses a static permittivity of 25 to 53 by axis, from our DFT code's perturbation theory with r²SCAN. That functional gives this crystal next to no gap, so the permittivity is a rough one, from a coarse k-mesh that avoids the points of high symmetry. Each of two sites of Y had its own search through the charges. The numbers here are for the site Y1, on which the defect costs least in r²SCAN, to within 0.1 eV, in mid-gap.", "VASP then relaxed the perfect cell and six of the defect's structures in HSE06, on the same lattice. The perfect cell's atoms moved by up to 0.02 Å, which gained 0.07 eV, and the defect's structures were given the same moves beforehand. The valence-band top is the perfect cell's highest level, moved by r²SCAN's step from its k-point to the true top. The gap of 0.32 eV is HSE06's by our DFT code on r²SCAN's structure, plus the 0.02 eV by which relaxing widened it at the cell's k-point.", "With r²SCAN, VASP also ran the states that are stable or nearly so in a larger supercell, of 220 atoms whose images lie 14.8 Å apart, but not every run there finished and came to rest. So they all keep the first cell's energies.", "As the Fermi level rises through the gap, the defect's charge seems to go from 0 to −1, then −2. (0/−1) isn't settled: at a charge of 0, a further hole may well be held like the one before it, but this method can't show by how much. (−1/−2) isn't settled: at a charge of −1, a further hole may well be held like the one before it, but this method can't show by how much. It isn't known whether the defect can turn positive.", "Counting from the valence-band top, the study from r²SCAN's energies, in HSE06's gap of 0.30 eV on r²SCAN's structure, has (0/−1) not settled; (−1/−2) not settled. Not all of that study's levels are settled.", "At a charge of −2, with one unpaired electron and 84% of the atoms' spin on one C and one Y, its 9 nearest C (at first 2.43 to 2.84 Å away) move by up to 0.3 Å outwards and 0.1 Å inwards.", "In HSE06 some of the charge is in a band at a charge of 0, so that state is left out.", "The defect's own relaxation in HSE06 gained 0.07 eV at −1, 0.05 eV at −2 and 0.05 eV at −3.", "The levels on the other site are only for information, and are from r²SCAN's energies, counted from HSE06's valence-band top. On Y2 it costs 0.58 eV more in mid-gap, and has (0/−1) not settled; (−1/−2) not settled. So a lower state on another site may have been missed.", "These further numbers aren't settled. A state at a charge of 0 isn't counted, since some of the charge is in a band. If it is counted, then by HSE06's own states, at 0, −1, −2 and −3, (0/−1) lies 0.22 eV inside the valence band, and (−1/−2) lies 0.08 eV inside the valence band. The energy of so spread a hole depends on the cell. At its one k-point, the perfect crystal's highest filled level lies 0.47 eV below the valence-band top, and the hole gains up to 0.08 eV by exchange with itself.", "Another form of this crystal is 4 meV per atom lower, so this one may be unstable to a distortion that this supercell can't hold.", "The remaining notes are on the crystal's structure and ground state.", "The ground state's bands, in r²SCAN, touch or overlap only slightly, and that functional can close a real gap."]}, "run_times": {"this_property": ["Our DFT code, r²SCAN single point (22 atoms, 30 k-points): 10 s on 4 vCPUs (AMD EPYC).", "Our DFT code, r²SCAN single point (22 atoms, 120 k-points): 8 s on 16 vCPUs (AMD EPYC).", "Our DFT code, r²SCAN single point with band energies, 3 runs (22 atoms): from 8 s (72 k-points, bands at 4 k-points) to 21 s (80 k-points, bands at 149 k-points) on 16 vCPUs (AMD EPYC), summing to 39 s.", "Our DFT code, HSE06 single point with band energies, 2 runs (22 atoms, 56 k-points): 4.2 min (bands at 5 k-points) and 4.7 min (bands at 3 k-points) on 16 vCPUs (AMD EPYC).", "Our DFT code, r²SCAN DFPT permittivity and Born charges with their ground state (22 atoms, 24 k-points): 1.9 min on 16 vCPUs (AMD EPYC).", "Our DFT code, r²SCAN DFPT Γ-point phonons with their ground state (22 atoms, 24 k-points): 13 min on 16 vCPUs (AMD EPYC).", "pydefect, finite-size charge corrections, 65 runs: 2 to 15 s each on 4 vCPUs, summing to 5.0 min.", "Its runs, timed or not, include those on the perfect crystal, and the semilocal search for the defect's structures."]}}